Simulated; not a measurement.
{"formula": "Ba3Au3Sn", "space_group": "C2/m", "property": "orbital make-up of the electronic states", "method": {"name": "r²SCAN, with Löwdin's projections of the states", "program": "our DFT code", "known_error": "In our tests on 61 crystals, our DFT code and VASP agreed within 0.05 eV on a centre and 1 point on a share nine times in ten, but another choice of orbitals often changes a share by 10 to 60% of itself, and typically moves a centre by 0.1 eV, or by 0.3 for an early metal's d and 0.7 for a metal's p."}, "notes": ["Our DFT code projects the states on free atoms' orbitals, made orthogonal by Löwdin's method, and our own script averages over energy, so counts and shares are approximate.", "A shell's centre is the mean energy of the middle 80% of its filled states, over all its element's atoms, and its marks are the means around their 10% and 90% points. Its count includes its share of the bonds, so a formally empty shell has one too.", "Energies are from the Fermi level, and states are counted down to −12 eV, or −17 for Ba 5p, Sn 5s and Sn 5p. A shell may have gaps between its marks, so its centre is a mean and needn't be a level. Weight in a distant band can pull a mark far out, and the centre too.", "Densities of states are of both spins, and are converged to about 5%, except beside narrow peaks and in dips. Those at the Fermi level are averaged over about 0.1 eV, so beside a steep edge they take in its tail.", "The rest of the states lies in shells that aren't named, such as most elements' outer s, or in no orbital, as between the atoms. Most metals' empty p shells aren't projected on, so their neighbours' counts and shares take in part of that weight.", "The empty d shell of Ba is projected on for the shares, and not for the counts.", "The d shell of Ba is wide enough to take in part of the neighbours' states, so its weight at the Fermi level can be too high.", "These states are calculated without spin–orbit coupling, which would split Au 5d, Ba 5p and Sn 5p."], "values": {"filled_shells": {"Ba 5p": {"electrons_per_atom": 6.0, "centre_eV": -14.22, "lower_mark_eV": -14.6, "upper_mark_eV": -13.7}, "Au 5d": {"electrons_per_atom": 9.8, "centre_eV": -4.55, "lower_mark_eV": -5.2, "upper_mark_eV": -3.8}, "Sn 5s": {"electrons_per_atom": 1.7, "centre_eV": -7.06, "lower_mark_eV": -8.9, "upper_mark_eV": -2.6}, "Sn 5p": {"electrons_per_atom": 3.4, "centre_eV": -2.22, "lower_mark_eV": -5.9, "upper_mark_eV": -0.3}}, "states_at_the_fermi_level_per_eV_per_atom": 0.52, "mean_states_per_eV_per_atom_in_ranges_from_the_fermi_level": {"−1.5 to 0 eV": 0.44, "−0.3 to 0 eV": 0.62, "0 to 0.3 eV": 0.6, "0 to 1.5 eV": 0.82}, "shares_at_the_fermi_level_percent": {"Ba 5d": 51, "Sn 5p": 18, "Au 5d": 4, "Sn 5s": 1, "the rest": 26}, "states_at_the_fermi_level_per_eV_per_atom_of_its_element": {"Ba 5d": 0.62, "Au 5d": 0.047, "Sn 5s": 0.032, "Sn 5p": 0.66}}, "structure": {"cell": {"a": 12.459, "b": 4.605, "c": 16.674, "beta": 107.92}, "sites": [["Ba", "4i", 0.0198, 0, 0.3807], ["Ba", "4i", 0.1061, 0, 0.9252], ["Ba", "4i", 0.2296, 0, 0.2338], ["Au", "4i", 0.3732, 0, 0.4625], ["Au", "4i", 0.3918, 0, 0.9224], ["Au", "4i", 0.4899, 0, 0.7788], ["Sn", "4i", 0.2517, 0, 0.5846]], "relaxed_in": "r²SCAN", "starting_structure": "a calculated one from the Alexandria database"}, "ground_state": {"method": "r²SCAN", "program": "our DFT code", "energy_above_hull_meV_per_atom": 74, "magnetic_order": "none"}, "notes_on_the_results": {"notes": ["Within 1.5 eV of the Fermi level the density of states, per eV and atom and averaged over about 0.1 eV, is highest (1.00) at +1.30 eV. Within 1.5 eV of the Fermi level it is lowest (0.18) at the lower end of that range."]}, "run_times": {"this_property": ["Our DFT code, r²SCAN single point with density of states, 2 runs (14 atoms, 8×8×8 k-mesh, 16×16×16 k-mesh for the density of states): 5.2 to 5.5 min each on 16 vCPUs (AMD EPYC).", "Of these, the runs added for the analysis of the shells (methods run: r²SCAN) used 83 vCPU-minutes.", "Of these, the runs added for the analysis of the Fermi level (methods run: r²SCAN) used 89 vCPU-minutes.", "A calculation may also rest on runs that weren't added for it."]}}